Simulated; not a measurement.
{"formula": "Mn3Al2Si3O12", "space_group": "Ia-3d", "property": "the elastic constants, and the bulk, shear and Young's moduli, in a hybrid", "method": {"name": "small strains in a hybrid, starting from the crystal as relaxed in B3LYP", "program": "dft", "run_in": "B3LYP", "as_run": ["The DFT code strained the relaxed crystal in B3LYP. Its stresses aren't corrected for its coarse k-mesh, since we make no such correction for a magnetic insulator."], "in_general": "The crystal is strained slightly along each independent direction, in the hybrid that relaxed it and its own magnetic order. Each cell's atoms are relaxed on a coarse k-mesh, and r²SCAN's change of stress on a fine one corrects for that, except in a magnetic or correlated insulator, or where a strain nearly closes r²SCAN's gap. The moduli are Hill's means at 0 K. The DFT code relaxes the crystal and each strained cell's atoms, and gives the stresses. Our own scripts combine them and fit the constants."}, "notes": ["The DFT code strained the relaxed crystal in B3LYP. Its stresses aren't corrected for its coarse k-mesh, since we make no such correction for a magnetic insulator."], "values": {"bulk_modulus_in_GPa": 168, "shear_modulus_in_GPa": 89, "Young's_modulus_in_GPa": 228}, "structure": {"cell": {"a": 11.699}, "sites": [["Mn", "24c", 0.125, 0, 0.25], ["Al", "16a", 0, 0, 0], ["Si", "24d", 0.375, 0, 0.25], ["O", "96h", 0.035, 0.046, 0.6525]], "relaxed_in": "B3LYP", "starting_structure": "a measured one from the Crystallography Open Database"}, "notes_on_the_results": {"notes": ["Elastic constants in GPa (atoms relaxed under strains of about 1%, averaged over magnetic domains): C₁₁ = 289, C₁₂ = 108, C₄₄ = 88.4.", "A polycrystal, by Hill's mean: bulk modulus 168 GPa, shear modulus 89.4 GPa, Young's modulus 228 GPa, Poisson's ratio 0.27."]}, "run_times": {"this_calculation": ["B3LYP relaxation in a fixed cell for the elastic constants, 5 runs (80 atoms, 4 k-points, spin-polarised): from 89 s to 5.4 min (both of those: 5 steps) on 32 vCPUs, summing to 13 min."]}}